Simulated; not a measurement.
{"formula": "Rh5IrGa6", "space_group": "Immm", "property": "plasma frequency and Fermi velocity", "method": {"name": "r²SCAN", "program": "The DFT code and BoltzTraP2 26.3.1", "known_error": "In our tests on 28 metals, its plasma frequencies missed the measured ones by 13% in the median and were mostly too high, most of all in the magnets Fe and FeSn, at 1.7 and 2.6 times the measured."}, "notes": ["BoltzTraP2 interpolated the bands from 4232 irreducible k-points. The sums over the Fermi surface are at 300 K, without spin–orbit coupling. The plasma frequency is Drude's, unscreened. All electrons are taken to have one mean free path λ, which isn't calculated. Correlations that make electrons heavier are left out."], "values": {"plasma_frequency_eV": 4.83, "rms_fermi_velocity_1e5_m_per_s": 5.86, "resistivity_times_mean_free_path_1e-16_ohm_m2": 15.3, "lowest_plasma_frequency_eV": 4.82, "highest_plasma_frequency_eV": 4.85, "resistivity_times_mean_free_path_along_best_axis_1e-16_ohm_m2": 14.6, "resistivity_times_mean_free_path_along_worst_axis_1e-16_ohm_m2": 16.1}, "structure": {"cell": {"a": 4.257, "b": 6, "c": 12.771}, "sites": [["Rh", "2a", 0, 0, 0], ["Rh", "4i", 0, 0, 0.334], ["Rh", "4j", 0.5, 0, 0.1675], ["Ir", "2d", 0.5, 0, 0.5], ["Ga", "4h", 0, 0.252, 0.5], ["Ga", "8l", 0, 0.249, 0.1672]], "relaxed_in": "r²SCAN", "starting_structure": "a calculated one from the Alexandria database"}, "ground_state": {"method": "r²SCAN", "program": "dft", "energy_above_hull_meV_per_atom": 0, "magnetic_order": "none"}, "notes_on_the_results": {"notes": ["The plasma frequency is 4.85 eV along c, 4.82 along a and 4.82 along b, with a root mean square of 4.83. On their own k-mesh, these sums have 0.35 states per eV and atom at the Fermi level.", "The resistivity times λ is 14.6 × 10⁻¹⁶ Ω m² along b, 15.2 along a and 16.1 along c, with a harmonic mean of 15.3."]}, "run_times": {"this_property": ["r²SCAN single point with band energies, 13 runs (12 atoms, 243 k-points): from 10 s (bands at 93 k-points) to 35 s (bands at 1,058 k-points) on 16 vCPUs (AMD EPYC), summing to 5.2 min.", "BoltzTraP2, band interpolation and Boltzmann transport, 4 runs (12 atoms): from 9 s (6 bands, 93 irreducible k-points) to 18 s (7 bands, 1,455 irreducible k-points) on 4 vCPUs (Intel Xeon), summing to 47 s.", "BoltzTraP2, band interpolation and Boltzmann transport (12 atoms, 7 bands, 4,232 irreducible k-points): 95 s on 32 vCPUs (AMD EPYC).", "Together these used 2.3 vCPU-hours."]}}